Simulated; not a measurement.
{"formula": "Na4Sc3RuO8", "space_group": "R-3m", "property": "altermagnetism and spin splitting", "method": {"name": "r²SCAN", "program": "dft", "known_error": "Its classing of a given order agreed with a second analysis for all 137 antiferromagnets in our tests, so it is as sure as the calculated order and structure."}, "notes": ["These values belong to the calculated collinear order, which may well not be the real one, and another order would have others.", "The remaining notes are on the crystal's structure and ground state.", "r²SCAN can choose the wrong magnetic order, or give one to a crystal that really has none."], "caution": "The crystal's structure or ground state is in some doubt; see the notes after the results.", "values": {"is_altermagnet": false, "largest_spin_moment_within_a_sphere_μB": 0.66}, "structure": {"cell": {"a": 6.239, "c": 16.195}, "sites": [["Na", "3a", 0, 0, 0], ["Na", "9e", 0.5, 0, 0], ["Sc", "9d", 0.5, 0, 0.5], ["Ru", "3b", 0, 0, 0.5], ["O", "6c", 0, 0, 0.2345], ["O", "18h", 0.1664, 0.8336, 0.5698]], "relaxed_in": "r²SCAN", "starting_structure": "a calculated one from the Alexandria database"}, "ground_state": {"method": "r²SCAN", "program": "dft", "energy_above_hull_meV_per_atom": 27, "magnetic_order": "antiferromagnetic"}, "notes_on_the_results": {"notes": ["In the calculated order, spins are opposed in 2/3 of the Ru–Ru pairs at 6.24 Å and in 2/3 at 6.49 Å. The real crystal's pattern can be another.", "It isn't an altermagnet, since a translation takes one spin's atoms to the other's, which makes the two spins' bands the same at every k-point. None of the orders that were searched is one.", "The remaining notes are on the crystal's structure and ground state.", "Without a U, the gap in r²SCAN of a compound with moments on an open d shell can be several times too narrow.", "The ground state leaves out spin–orbit coupling, which is strong on Ru, and can change or remove the moments, and with them the order and any gap."]}}